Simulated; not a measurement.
{"formula": "Tm2OS2", "space_group": "P2_1/c", "property": "lattice thermal conductivity", "of": {"temperature_K": 600}, "method": {"name": "the phonons' Boltzmann equation with three-phonon, four-phonon and isotope scattering, and wave-like tunnelling between branches, on forces from r²SCAN", "program": "Our DFT code, phono3py 4.13 and FourPhonon 1.3, with our own scripts for the force constants", "known_error": "In our test of r²SCAN near 300 K on 44 crystals that are bonded in three dimensions, it lay typically 13% above single crystals' measured values and 50% above polycrystals', and one in ten was off by a factor of 2."}, "notes": ["The crystal is taken as perfectly ordered, and any mixing of its elements on one kind of site, as in a solid solution, would usually lower the conductivity, and greatly if their masses differ widely.", "The conductivity is a mean over directions, for the perfect lattice as it is at 0 K, whether or not that survives to this temperature.", "The force constants were fitted to the forces in 70 randomly displaced supercells, with Born charges found by perturbation theory in our DFT code with r²SCAN.", "The strongest bonds set the cubic forces' share, which says little of a loosely held atom.", "The carriers' medians are weighted by the heat that each mode carries, and that of the free path needn't be the product of the other two. These medians follow whichever modes still carry the heat, so more scattering can raise them.", "Branches are counted from the lowest at each wavevector.", "The phonons' mesh has 343 wavevectors, and a listed mode's share of the heat is that of all its equivalent wavevectors together. The modes nearest Γ also stand for the longer waves that the mesh misses, so their shares, and those of the lowest frequencies, depend on the mesh.", "Tunnelling between branches is in the conductivity, and is left out of the shares of the heat and of the medians.", "The 4f levels of Tm, which scatter phonons and hold heat in a real crystal, are left out.", "An element's sites are numbered in the order in which the structure lists them.", "Wavevectors q are in the reciprocal axes of the conventional cell.", "Our tests of these vibrations against measurement had no crystal with a partly filled 4f shell in the core.", "The remaining notes are on the crystal's structure and ground state.", "Tm is calculated as trivalent, with its 4f electrons held in the core, so their moment and levels are left out. Its PAW file is pslibrary's, regenerated with an added f projector that was set by agreement with VASP.", "Tm's empty 4f level may really lie below the conduction band, and narrow the gap.", "The gap in r²SCAN is usually too narrow, unless a real 4f level lies inside it."], "values": {"conductivity_W_per_m_K": 2.0, "conductivity_by_axis_W_per_m_K": {"a": 1.8, "b": 2.2, "c": 2.0}, "principal_conductivities_W_per_m_K": [1.7, 2.0, 2.2], "isotopically_pure_conductivity_W_per_m_K": 2.0, "conductivity_in_100_nm_grains_W_per_m_K": 1.6, "conductivity_by_axis_within_one_100_nm_grain_W_per_m_K": {"a": 1.4, "b": 1.8, "c": 1.6}, "frequency_below_which_heat_is_carried_in_100_nm_grains_cm-1": {"50%": 52, "90%": 156}, "percent_of_heat_by_the_lowest_three_branches_in_100_nm_grains": 63, "lattice_thermal_diffusivity_mm2_per_s": 0.91, "isochoric_heat_capacity_MJ_per_m3_K": 2.18, "heat_carriers": {"median_free_path_nm": 20, "median_speed_km_per_s": 2.2, "median_lifetime_ps": 7.9, "percent_of_heat_capacity_that_carries_half_the_heat": 0.66}, "frequency_below_which_heat_is_carried_cm-1": {"50%": 43, "90%": 134}, "percent_of_heat_by_frequency_cm-1": {"0 to 25": 18, "25 to 50": 40, "50 to 75": 18, "75 to 100": 7, "100 to 125": 6, "125 to 150": 3, "150 to 175": 1, "175 to 200": 1, "200 to 225": 1, "over 225": 5}, "percent_of_heat_by_branch": {"1": 24, "2": 24, "3": 24, "4": 2, "5": 2, "6": 1, "7 to 60": 23}, "modes_that_carry_the_most_heat": [{"branch": 3, "at": "q = (0, 1/7, 0)", "equivalent_wavevectors": 2, "frequency_cm-1": 33, "speed_km_per_s": 4.6, "lifetime_ps": 29, "percent_of_heat": 4.7}, {"branch": 3, "at": "q = (1/7, 0, 0)", "equivalent_wavevectors": 2, "frequency_cm-1": 27, "speed_km_per_s": 4.5, "lifetime_ps": 22, "percent_of_heat": 2.7}, {"branch": 3, "at": "q = (0, 1/7, 1/7)", "equivalent_wavevectors": 4, "frequency_cm-1": 48, "speed_km_per_s": 4.6, "lifetime_ps": 9.4, "percent_of_heat": 2.5}, {"branch": 3, "at": "q = (1/7, 1/7, 0)", "equivalent_wavevectors": 4, "frequency_cm-1": 43, "speed_km_per_s": 4.2, "lifetime_ps": 11, "percent_of_heat": 2.4}, {"branch": 1, "at": "q = (1/7, 0, 0)", "equivalent_wavevectors": 2, "frequency_cm-1": 14, "speed_km_per_s": 2.4, "lifetime_ps": 57, "percent_of_heat": 2.1}, {"branch": 3, "at": "q = (0, 0, 1/7)", "equivalent_wavevectors": 2, "frequency_cm-1": 33, "speed_km_per_s": 4.4, "lifetime_ps": 14, "percent_of_heat": 2.1}, {"branch": 2, "at": "q = (1/7, 1/7, 0)", "equivalent_wavevectors": 4, "frequency_cm-1": 24, "speed_km_per_s": 2.6, "lifetime_ps": 23, "percent_of_heat": 1.9}, {"branch": 2, "at": "q = (1/7, 0, 0)", "equivalent_wavevectors": 2, "frequency_cm-1": 17, "speed_km_per_s": 2.9, "lifetime_ps": 34, "percent_of_heat": 1.7}], "heat_capacity_weighted_anharmonic_linewidth_percent_of_frequency": 3.5, "cubic_forces_at_classical_thermal_displacements_percent_of_harmonic": 22, "four_phonon_percent_of_heat_carrying_phonons_scattering": 9, "tunnelling_percent_of_conductivity": 16}, "structure": {"cell": {"a": 8.144, "b": 6.757, "c": 6.757, "beta": 99.61}, "sites": [["Tm", "4e", 0.0748, 0.1462, 0.3248], ["Tm", "4e", 0.3605, 0.5532, 0.2502], ["O", "4e", 0.1162, 0.0869, 0.65], ["S", "4e", 0.1813, 0.6309, 0.5802], ["S", "4e", 0.4246, 0.2226, 0.4693]], "relaxed_in": "r²SCAN", "starting_structure": "a calculated one from the Materials Project"}, "ground_state": {"method": "r²SCAN", "program": "our DFT code", "energy_above_hull_meV_per_atom": 19, "magnetic_order_without_4f_moments": "none"}, "notes_on_the_results": {"notes": ["The direction of the lowest principal value lies 22° from the normal to b and c.", "The conductivity would be 8% higher without four-phonon scattering, and unchanged in the relaxation-time approximation.", "Our own correction for the longest sound waves, which phono3py's mesh samples poorly, gives 13% of the conductivity.", "The grains' walls are taken to scatter every phonon. The conductivity in grains includes 0.32 W/(m K) of tunnelling, which was calculated again with the walls' scattering added to the modes' widths. The values by axis within one grain include tunnelling.", "Tunnelling isn't calculated again for the mean values without four-phonon scattering and with one isotope of each element, but is held at 0.32 W/(m K).", "By the fitted force constants, the lowest optical mode at Γ is 66 cm⁻¹, with 88% of its kinetic energy on Tm (52% on Tm2 and 35% on Tm1) and 11% on S; and the lowest mode of the waves that double the cell, at q = (1/2, 0, 0), is 47 cm⁻¹, moving the atoms mostly along c, with 85% of its kinetic energy on Tm (70% on Tm2 and 16% on Tm1) and 14% on S (11% on S2). A mode can be low because its atoms are heavy, so these shares needn't show which atom is held most loosely.", "A separate calculation of its harmonic spectrum, by frozen waves, found no imaginary mode at its own wavevectors."]}, "run_times": {"this_property": ["Drawing of randomly displaced supercells: 2 s on 4 vCPUs (AMD EPYC).", "Our DFT code, r²SCAN single point, 70 runs: from 8 s (60 atoms, 4 k-points) to 39 s (100 atoms, 2×2×2 k-mesh) on 16 vCPUs, summing to 19 min.", "Our DFT code, r²SCAN single point, 4 runs (80 atoms, 2 k-points): 27 to 29 s each on 4 vCPUs (AMD EPYC), summing to 1.9 min.", "Our DFT code, r²SCAN DFPT permittivity and Born charges with their ground state (20 atoms, 30 k-points, 96-point k-mesh for the field's response in a reduced basis): 3.2 min on 16 vCPUs (AMD EPYC).", "phono3py and FourPhonon, phonon Boltzmann transport with three-phonon scattering and randomly sampled four-phonon processes, after a fit of force constants to given forces (20 atoms, 343 three-phonon q-points): 4.8 min on 16 vCPUs (Intel Xeon).", "Together these used 7.2 vCPU-hours."]}}